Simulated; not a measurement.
{"formula": "BaGeTeO6", "space_group": "P312", "property": "point defect", "of": {"defect": "Ba vacancy"}, "method": {"name": "r²SCAN supercell at one k-point, searched from several starting structures in PBEsol, corrected for its size, and set against HSE06's band edges", "program": "VASP 6.6.1, with our DFT code for the band edges and the permittivity, and pydefect 0.10.1 for the correction", "known_error": "This sort of defect wasn't checked systematically, but donors' levels deeper than 0.1 eV were 0.4 eV from measured ones on average, and anion vacancies' 0.6 eV, and localised holes were up to 0.8 eV too deep; formation energies were 0.5 eV off for Schottky and Frenkel pairs, nearly all in halides, and a like calculation of neutral oxygen vacancies was 0.8 eV off."}, "notes": ["Charges from +4 to −2 were calculated, in a supercell of 72 atoms whose images lie 10.2 Å apart. There, at one mean-value k-point, away from Γ, VASP relaxed 40 defect structures with PBEsol, and then, with r²SCAN, the best at each charge that the defect held. A relaxation stops, often at its first step in the second functional, once it is predicted to gain under 4 meV more in the first or 8 meV in the second, and that gain is counted. One that runs out of steps may have up to 50 meV left. The size correction (after Kumagai and Oba) uses a static permittivity of 7.8 to 10.6 by axis.", "The remaining notes are on the crystal's structure and ground state.", "The gap in r²SCAN is typically 20 to 30% too narrow, by our tests."], "caution": "Some of these results are doubtful; see the notes after them.", "values": {"host_band_gap_eV": 5.03, "stable_charges": null, "transition_levels": [{"charges": "+4/+3", "above_valence_band_eV": 0.67, "below_conduction_band_eV": 4.36}, {"charges": "+3/+2", "above_valence_band_eV": null, "below_conduction_band_eV": null}, {"charges": "+2/-1", "above_valence_band_eV": null, "below_conduction_band_eV": null}, {"charges": "-1/-2", "above_valence_band_eV": 1.94, "below_conduction_band_eV": 3.08, "kind": "hole localised at the defect"}], "formation_energy_with_fermi_level_at_valence_band_top_eV": {"+4": 0.2, "+3": 0.87, "+2": null, "+1": 4.46, "-1": 6.42, "-2": 8.36}, "formation_energy_with_fermi_level_in_mid_gap_eV": 3.34, "growth_for_these_energies": {"favours_the_defect": "most", "chemical_potentials_from_elements_at_0_K_eV": {"Ba": -6.76}, "in_equilibrium_with": ["O₂ gas at 1000 K and 1 bar", "solid GeO₂ from the Materials Project", "solid Ge(TeO₃)₂ from the Materials Project"]}, "opposite_growth": {"chemical_potentials_from_elements_at_0_K_eV": {"Ba": -5.35}, "in_equilibrium_with": ["solid BaGeO₃ from OQMD", "solid BaTeO₃ from the Materials Project"], "adds_to_formation_energy_eV": 1.4}, "unpaired_electrons": {"+4": 0, "+3": 1, "-1": 1, "-2": 0}, "capture_of_a_carrier": {"charge_before": -1, "captures": "electron", "zero_phonon_line_eV": 3.08, "relaxation_energy_eV": 1.7, "mean_phonon_energy_meV": 64, "huang_rhys_factor": 26.6, "classical_barrier_to_nonradiative_capture_eV": 0.28, "emission_peak_if_radiative_eV": 1.38, "emission_width_at_300_K_eV": 0.84}}, "structure": {"cell": {"a": 5.11, "c": 5.848}, "sites": [["Ba", "1a", 0, 0, 0], ["Ge", "1d", "1/3", "2/3", 0.5], ["Te", "1f", "2/3", "1/3", 0.5], ["O", "6l", 0.0039, 0.3885, 0.6856]], "relaxed_in": "r²SCAN", "starting_structure": "a calculated one, made by putting other elements into a structure from the Materials Project or the Crystallography Open Database and relaxing it with the learned potential PET-OMat"}, "ground_state": {"method": "r²SCAN", "program": "our DFT code", "energy_above_hull_meV_per_atom": 0, "magnetic_order": "none"}, "notes_on_the_results": {"notes": ["Aligned by the mean electrostatic potential, HSE06's valence-band top lies 0.80 eV below r²SCAN's, and its conduction-band bottom 0.33 eV above r²SCAN's, whose gap is 3.89 eV with the supercell's settings. These values leave out spin–orbit coupling, which hardly changes the ground state's gap. Unless it is said below, a deep level stays put while those edges move, so its depth changes by that edge's shift.", "The level (+2/−1) isn't given: a further electron may well be held like the one before it, but this method can't show how deeply. Whatever that state's energy, the charges +3 and +1 cross 1.79 eV above the valence-band top and 3.23 eV below the conduction-band bottom. At the level (−1/−2) the hole is localised on a pair of O that were 2.47 Å apart. Its energy is taken from the orbital that it empties, in the distorted cell with that orbital filled, since r²SCAN would spread it out, and moves with the valence-band top from r²SCAN to HSE06.", "At a charge of −2, its 6 nearest O (at first 2.70 Å away) move by under 0.05 Å on average. At a charge of +3, with one unpaired electron and 78% of the atoms' spin on two O, one O atom nearby moves 2.4 Å, into the empty site, and then has 1 O at 1.20 Å, while one other O atom moves 2.1 Å towards the site. At a charge of +4, one O atom nearby moves 2.4 Å, into the empty site, and then has 1 O at 1.27 Å, while one other O atom moves 2.3 Å towards the site. At a charge of −1 the defect has the localised hole. It is shared by two O, which close from 2.47 to 2.19 Å and hold 57% and 36% of its orbital.", "At a charge of −1 the defect can capture an electron from the conduction-band bottom, which frees 3.08 eV. The atoms then move, by 3.1 amu^½ Å in mass-weighted distance, and give 1.70 eV to phonons, so the emission peaks at 1.38 eV. Of that relaxation, 0.35 eV is the correction for the cell's size, mostly for the ions' polarisation beyond it. The motion and its forces are only those within the cell. By the forces that set off that motion, the phonons' mean energy is 64 meV, and so the Huang–Rhys factor is 27. That makes the band 0.78 eV wide at half its height in the cold, and 0.84 eV at 300 K. The two states' parabolas cross 0.28 eV up, which is the classical barrier to capture without light. Any error in HSE06's gap passes into these energies. Stiff modes rule the phonons' mean energy, so the Huang–Rhys factor is a lower bound. The electron is taken from its band's edge, though by this method it first traps itself in this crystal, by 0.48 eV, which would lower the zero-phonon line by as much. In our tests in GaN, this method's emission peaks were 0.15 to 0.9 eV too low.", "At a charge of +4 at least one starting structure didn't settle, or rearranged the whole cell, and is left out. At a charge of 0 or above, the vacancy's holes can bond the anions around it in many ways. So further starting structures brought those anions together, or moved one towards the empty site. The most promising new structures, if any, were also relaxed in r²SCAN, and count where it finds them clearly lower. A still lower one isn't ruled out.", "These further numbers aren't settled. A state at a charge of +2 isn't counted, since this method can't put a further, loosely held hole on the same footing as the trapped first one. If it is counted, then by r²SCAN's own states, at +4, +3, +2, +1, 0, −1 and −2, without the trapped one, (+3/−2) lies 1.50 eV above the valence-band top, and the metastable (+3/+2) lies 1.83 eV above the valence-band top.", "There is only a bound on the energy at a charge of +2, so the levels on either side aren't settled. By this method a hole also traps itself in the perfect crystal, by 0.95 eV, so no more than the rest of its depth binds it to the defect.", "These numbers aren't settled, and are only for information. The charges that came out stable are +4, +3, −1 and −2. With the Fermi level at the valence-band top, the formation energy came out at 5.65 eV or less at a charge of +2. A bound isn't a run's energy, but that of the next charge with a weakly bound carrier added. Counted from the valence-band top, the runs put the level (+3/−1) at 1.39 eV.", "With the Fermi level at the valence-band top, the formation energy is 6.22 eV at a charge of 0. By these runs that charge is never stable.", "O₂ is taken as no richer than at 1000 K and 1 bar, and all else is at 0 K. With the Fermi level less than 0.84 eV below the conduction-band bottom its energy is below zero, so it would form until it had pushed the Fermi level back.", "The level (+4/+3) lies inside r²SCAN's own valence band, and would leave the gap if it moved with that edge to HSE06's. By this method, the last hole at a charge of +4 is bound hardly more deeply, if at all, than one that traps itself in the perfect crystal, which gains 0.95 eV with its self-interaction avoided. So it may belong or pass to the host, and that charge may not be stable. Only the nearest neighbours are listed, so longer bonds may be left out. HSE06 often makes so wide a gap too narrow, by a few tenths of an eV or, in the widest, by over 2 eV, so levels may lie further from one edge or both than is given, and one just inside the true gap may be missed. The edges' error also passes into the formation energies of charged states, and of those with a shallow or localised carrier.", "Another form of this crystal is 3 meV per atom lower, so this one may be unstable to a distortion that this supercell can't hold."]}, "run_times": {"this_property": ["Our DFT code, r²SCAN single point (9 atoms, 81 k-points): 8 s on 4 vCPUs (Intel Xeon).", "Our DFT code, HSE06 single point with band energies (9 atoms, 4×4×4 k-mesh, bands at 1 k-point): 23 s on 16 vCPUs (AMD EPYC).", "Our DFT code, r²SCAN single point with band energies (9 atoms, 180 k-points, bands at 4 k-points): 15 s on 4 vCPUs (AMD EPYC).", "Our DFT code, r²SCAN DFPT Γ-point phonons, permittivity and Born charges with their ground state (9 atoms, 81 k-points, further k-points of its own for the field's response): 20 s on 16 vCPUs (AMD EPYC).", "pydefect, finite-size charge corrections, 47 runs: 2 to 3 s each on 4 vCPUs (AMD EPYC), summing to 1.8 min.", "Its runs, timed or not, include those on the perfect crystal, and any on an element, but not those behind its hull of competing phases."]}}